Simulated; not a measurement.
{"title": "First ligand exchange, on hydroxylated wurtzite ZnO(10-10), with 3.0 terminal OH, 3.0 bridging OH and 3.0 H₂O per nm²: SiCl₄ binds at O–H and loses Cl as HCl", "sort": "first ligand exchange", "process": "Steps of this sort occur in a precursor's half-cycle of atomic layer deposition. These molecules and this surface are one of many combinations that were calculated for comparison, and need not be a working process.", "equation": "O–H* + SiCl₄ → O–SiCl₃* + HCl", "notation": "A star marks what is bound to the surface.", "surface": "hydroxylated wurtzite ZnO(10-10), with 3.0 terminal OH, 3.0 bridging OH and 3.0 H₂O per nm²", "molecules": ["SiCl₄, silicon tetrachloride", "HCl, hydrogen chloride"], "series": [{"series": "on several surfaces: SiCl₄ binds at X–H and loses Cl as HCl", "what_changes": "the surface", "here": "hydroxylated wurtzite ZnO(10-10), with 3.0 terminal OH, 3.0 bridging OH and 3.0 H₂O per nm²"}, {"series": "on hydroxylated wurtzite ZnO(10-10), with 3.0 terminal OH, 3.0 bridging OH and 3.0 H₂O per nm²: MCl₄ binds at O–H and loses Cl as HCl", "what_changes": "the central atom M", "here": "Si"}, {"series": "on hydroxylated wurtzite ZnO(10-10), with 3.0 terminal OH, 3.0 bridging OH and 3.0 H₂O per nm²: a precursor of Si binds at O–H and loses Cl as HCl", "what_changes": "the rest of the precursor", "here": "SiCl₄"}], "method": {"slab": "The slab was cut from the bulk crystal, with 4 bilayers, of which the lowest 2 are held. Water was partly split on it, at places that were sought with the learned potential PET-MAD and ranked in r²SCAN+rVV10. Its back has the same ending, which is held too. The cell has r²SCAN+rVV10's own lattice constants. For this record DFT relaxed all but the 88 held atoms of the slab's 176 (Zn₆₄H₃₂O₈₀), in a periodic cell of 12.90 by 10.39 Å at 90° (1.34 nm²) that is 30 Å high.", "dft": "Plane-wave PAW DFT in our DFT code, with a cutoff of 540 eV (around which the plane waves fade out), the Γ point alone, Gaussian smearing of 0.01 eV and a dipole correction. Each gas is one molecule in a box, at the same cutoff. Structures were converged on r²SCAN+rVV10's own forces, to 0.03 eV/Å unless a doubt says otherwise, by our optimiser, in which a learned potential only chooses the next point. Each energy is then a single point with a search for lower electronic states, magnetic ones included. The values in HSE06-D3(BJ), rev-vdW-DF2, RPBE and ωB97M-V are such single points on r²SCAN+rVV10's structures, and not those methods' own minima or saddles. RPBE has no dispersion term, so can put a state that dispersion binds, as it does a large adsorbed molecule, far too high.", "search": "Paths were searched with the potential PET-MAD (PET-MAD-S 1.6, learned from r²SCAN without spin), with D3(BJ) added. From 20 choices of reacting atoms it relaxed 224 poses with the bonds half made, tried to climb from 34 of them to saddles, and drove the bonds from 20 other starts, and found 8 paths, repeats included. The choices were of these sorts: at an OH bonded to one Zn, with that group's own hydrogen; at an OH₂ bonded to one Zn, with that group's own hydrogen; at an OH bonded to three Zn, with that group's own hydrogen; at an OH₂ bonded to one Zn, with the proton of a neighbour, an OH bonded to one Zn; at an OH bonded to three Zn, with the proton of a neighbour, an OH bonded to one Zn; at an OH bonded to one Zn, with the proton of a neighbour, an OH bonded to three Zn; at an OH bonded to one Zn, with the proton of a neighbour, an OH₂ bonded to one Zn. A second learned potential made 168 further searches for saddles and relaxed 200 poses of the adsorbed gas. The path that is given began as the second potential's proposal. 5 of the lowest paths were then tried in DFT. The record gives one that runs downhill from the gas if there is one, and otherwise the lowest, preferring those without side reactions. Each saddle has a negative curvature in DFT, and was followed down on both sides. A lower path, or another reaction altogether, may exist. Any barrier between the gas and the path's start wasn't searched for in DFT.", "zero_point_terms": "They are harmonic, from the vibrations of 10 atoms at and around the reacting bonds, with all the others held. Each is for r²SCAN+rVV10's own states, and needn't suit a method whose value is between others. ", "warnings": "The optimiser's points go through the program's interface for dynamics, which can warn of a trajectory's energy whenever the search jumps to an unrelated structure. A real change of electronic state at a given structure shows against its single point, and is then listed as a doubt."}, "known_errors": ["This sort of step missed our check against measurements. Against 4 measured apparent activation energies, of silanes with silica's OH and of water with Al–CH₃, with zero-point terms added, r²SCAN+rVV10 was off by 0.27 eV on average (31% of their mean size), and too low in 2. On the same structures the error was 0.26 eV (30%) in HSE06-D3(BJ), 0.28 eV (33%) in rev-vdW-DF2, 0.48 eV (56%) in RPBE. Of 5 differences over 0.3 eV between those cases, r²SCAN+rVV10 had the right sign in 3, and was off by 0.45 eV (55%) on average. One reference was measured in supercritical CO₂, and one is our slope through two measured rates. No barrier of a metal precursor, or on a nitride, was checked. As a rough test of energies, one molecule's ligand exchanges in r²SCAN+rVV10 released this share of a whole cycle's measured heat, which includes the film's condensation: 72% for Al₂O₃.", "In 97 random steps of this kind, searched with one potential, a second search with twice the tries found a path more than 0.1 eV lower, or one with no barrier, in 16, where barriers averaged 0.9 eV. Three slower ones hadn't ended, and neither search can find a mechanism that wasn't among its routes.", "On our structures, mostly of non-metals, VASP's single points repeated 133 of r²SCAN+rVV10's barriers to 0.008 eV on average (1% of their mean size), and 159 reaction energies to 0.012 eV (1%). A finer k-mesh moved such values by under 0.01 eV on average (under 1%), and by 0.17 eV at most.", "Energies are electronic ones, extrapolated to no smearing, with no zero-point, thermal or entropy terms and no spin–orbit coupling. They hold for this slab and coverage, and the slab's size wasn't varied for this case."], "doubts": ["Some of these results are doubtful; see the notes after them."], "reacting_bonds": {"site_and_mechanism": "at an OH bonded to three Zn, with that group's own hydrogen", "bonds_to_form": ["H153–Cl178", "Si177–O138"], "bonds_to_break": ["O138–H153", "Si177–Cl178"]}, "outcome": "Three saddles were found on the path. The path's largest rise is from intermediate 3 to the products apart.", "values": [{"quantity": "barrier, for a part of the step", "definition": "The energy of saddle 3 less that of intermediate 3. It's the path's largest rise from a minimum to a later saddle.", "eV": {"r²SCAN+rVV10": 1.87, "HSE06-D3(BJ)": 1.93, "rev-vdW-DF2": 1.71, "RPBE": 1.9, "ωB97M-V": 1.96}, "agreement": "The slab's 4 methods with dispersion span 0.25 eV, or 13% of r²SCAN+rVV10's value.", "zero_point_term_to_add_eV": {"r²SCAN+rVV10": -0.12}}, {"quantity": "saddle's energy from the gas, for a part of the step", "definition": "The energy of saddle 3 less that of the reactants apart. It's negative where the saddle lies below the gas's level.", "eV": {"r²SCAN+rVV10": 0.29, "HSE06-D3(BJ)": 0.34, "rev-vdW-DF2": 0.46, "RPBE": 1.64, "ωB97M-V": 0.35}, "agreement": "The slab's 4 methods with dispersion agree on the sign, and span 0.17 eV, or 59% of r²SCAN+rVV10's value. RPBE, without dispersion, has the same sign as r²SCAN+rVV10.", "zero_point_term_to_add_eV": {"r²SCAN+rVV10": -0.09}}, {"quantity": "reverse barrier, for a part of the step, out of an earlier well", "definition": "The energy of saddle 1 less that of intermediate 3. It's the largest such rise on the way back from the path's end. In RPBE, another of the path's saddles or minima gives a larger value, which is the one given. Intermediate 3 comes before the step's own change is complete, and from the path's end back to it the largest rise is only 0.47 eV in r²SCAN+rVV10.", "eV": {"r²SCAN+rVV10": 1.45, "HSE06-D3(BJ)": 1.43, "rev-vdW-DF2": 1.24, "RPBE": 1.23, "ωB97M-V": 1.46}, "agreement": "The slab's 4 methods with dispersion span 0.22 eV, or 15% of r²SCAN+rVV10's value.", "zero_point_term_to_add_eV": {"r²SCAN+rVV10": -0.02}}, {"quantity": "largest rise", "definition": "Each method's own largest rise from one state to a later one, between the reactants and the products, among the states that it calculated. In r²SCAN+rVV10 it's from intermediate 3 to the products apart.", "eV": {"r²SCAN+rVV10": 1.92, "HSE06-D3(BJ)": 1.94, "rev-vdW-DF2": 1.83, "RPBE": 2.02, "ωB97M-V": 1.96}, "agreement": "The slab's 4 methods with dispersion span 0.13 eV, or 7% of r²SCAN+rVV10's value.", "zero_point_term_to_add_eV": {"r²SCAN+rVV10": -0.16}}, {"quantity": "adsorption energy", "definition": "The energy of intermediate 1 less that of the reactants apart. It's negative where the gas binds, before it reacts. Only places near the reacting sites were searched.", "eV": {"r²SCAN+rVV10": -0.76, "HSE06-D3(BJ)": -0.81, "rev-vdW-DF2": -0.5, "RPBE": 0.67, "ωB97M-V": -0.78}, "agreement": "The slab's 4 methods with dispersion agree on the sign, and span 0.31 eV, or 41% of r²SCAN+rVV10's value. RPBE, without dispersion, has the opposite sign to r²SCAN+rVV10.", "zero_point_term_to_add_eV": {"r²SCAN+rVV10": 0.02}}, {"quantity": "reaction energy", "definition": "The energy of the products apart less that of the reactants apart. It's negative where the step releases energy. The surface after was relaxed from this path's end, and may not be in its lowest form.", "eV": {"r²SCAN+rVV10": 0.34, "HSE06-D3(BJ)": 0.35, "rev-vdW-DF2": 0.58, "RPBE": 1.75, "ωB97M-V": 0.35}, "agreement": "The slab's 4 methods with dispersion agree on the sign, and span 0.24 eV, or 71% of r²SCAN+rVV10's value. RPBE, without dispersion, has the same sign as r²SCAN+rVV10.", "zero_point_term_to_add_eV": {"r²SCAN+rVV10": -0.13}}, {"quantity": "reaction energy to the lowest product found", "definition": "The same equation's energy, to the lowest product of a separate search over sites and conformers, which a learned potential proposed and DFT relaxed. No path to that product was calculated. This case's series take this value. Its route or site, before it relaxed: at an OH bonded to one Zn, with the proton of a neighbour, an OH bonded to three Zn. In it O137 is bonded to H173, Zn150, Zn126 and Zn134; O164 is bonded to Si177 and Zn149; H173 is bonded to O137; Si177 is bonded to O164, Cl180, Cl181 and Cl178.", "eV": {"r²SCAN+rVV10": -0.78, "HSE06-D3(BJ)": -0.86, "rev-vdW-DF2": -0.64, "RPBE": -0.11, "ωB97M-V": -0.85}, "agreement": "The slab's 4 methods with dispersion agree on the sign, and span 0.22 eV, or 28% of r²SCAN+rVV10's value. RPBE, without dispersion, has the same sign as r²SCAN+rVV10."}, {"quantity": "reaction energy before anything leaves", "definition": "The energy of the path's end less that of the reactants apart.", "eV": {"r²SCAN+rVV10": -0.19, "HSE06-D3(BJ)": -0.18, "rev-vdW-DF2": 0.08, "RPBE": 1.53, "ωB97M-V": -0.09}, "agreement": "The slab's 4 methods with dispersion disagree on the sign, and span 0.27 eV, or 142% of r²SCAN+rVV10's value. RPBE, without dispersion, has the opposite sign to r²SCAN+rVV10.", "zero_point_term_to_add_eV": {"r²SCAN+rVV10": -0.08}}, {"quantity": "desorption energy of what leaves", "definition": "The energy of the products apart less that of the path's end. It includes the surface's relaxation afterwards, and no barrier to it was searched for.", "eV": {"r²SCAN+rVV10": 0.53, "HSE06-D3(BJ)": 0.53, "rev-vdW-DF2": 0.5, "RPBE": 0.22, "ωB97M-V": 0.45}, "agreement": "The slab's 4 methods with dispersion agree on the sign, and span 0.08 eV, or 15% of r²SCAN+rVV10's value. RPBE, without dispersion, has the same sign as r²SCAN+rVV10.", "zero_point_term_to_add_eV": {"r²SCAN+rVV10": -0.05}}], "notes": ["Where two minima follow each other on the path, the saddle between them wasn't located. They can differ in conformation or in bonding.", "No rate is given, since the barrier or the vibrations that were calculated don't support one."], "states": {"about": "All of these are r²SCAN+rVV10's, unless a key names another method. An atom's number is its place in the cell, and a bonded neighbour is any atom within about 1.3 times the sum of the covalent radii, which at a saddle can be a mere contact. Energies count from the surface before the step, with any arriving gas far away. An imaginary wavenumber is from DFT's curvature along a direction that the optimiser's model gave, so its size is a lower limit. Stiff vibrations are the harmonic ones above 1300 cm⁻¹, of the atoms around the reacting bonds alone. A slab's gap and edges are those of the whole thin slab at its k-points, surface states and underside included, so they aren't the material's own. Where a molecule has no bound empty level, its LUMO is a state of its box. The dipole is the whole cell's, and is positive where its positive end is on top.", "in_order": [{"state": "the surface before the step", "is": "a minimum", "lengths_Å": {"O138–H153": 0.99}, "stiff_vibrations_per_cm": [3182], "bonded_neighbours_Å": {"O138": "H153 0.99, Zn149 2.01, Zn133 2.03, Zn125 2.04", "H153": "O138 0.99"}, "bader_charges_e": {"O138": -1.29, "H153": 0.63}, "gap_eV": {"r²SCAN+rVV10": 1.8, "HSE06-D3(BJ)": 3.14}, "band_edges_from_the_vacuum_eV": {"r²SCAN+rVV10": {"highest_filled": -5.87, "lowest_empty": -4.07}, "HSE06-D3(BJ)": {"highest_filled": -6.81, "lowest_empty": -3.67}}, "dipole_e_Å": -0.04}, {"state": "the arriving gas", "is": "a molecule of SiCl₄", "lengths_Å": {"Si177–Cl178": 2.02}, "bonded_neighbours_Å": {"Si177": "Cl180 2.02, Cl179 2.02, Cl181 2.02, Cl178 2.02", "Cl178": "Si177 2.02"}, "bader_charges_e": {"Si177": 3.03, "Cl178": -0.76}, "homo_lumo_gap_eV": {"r²SCAN+rVV10": 7.08, "HSE06-D3(BJ)": 7.89}}, {"state": "the path's start", "is": "a minimum", "energy_eV": -0.48, "lengths_Å": {"H153–Cl178": 4.92, "Si177–O138": 6.28, "O138–H153": 1.0, "Si177–Cl178": 2.03}, "stiff_vibrations_per_cm": [3050], "bonded_neighbours_Å": {"O138": "H153 1.00, Zn149 2.00, Zn133 2.02, Zn125 2.03", "H153": "O138 1.00", "Si177": "Cl180 2.02, Cl181 2.02, Cl179 2.02, Cl178 2.03", "Cl178": "Si177 2.03"}, "bader_charges_e": {"O138": -1.29, "H153": 0.63, "Si177": 3.03, "Cl178": -0.76, "sum over the atoms from the gas": 0.01}, "gap_eV": {"r²SCAN+rVV10": 1.81, "HSE06-D3(BJ)": 3.15}, "dipole_e_Å": -0.03}, {"state": "saddle 1", "is": "a saddle", "energy_eV": -0.14, "lengths_Å": {"H153–Cl178": 4.42, "Si177–O138": 4.99, "O138–H153": 1.0, "Si177–Cl178": 2.03}, "angles_deg": {"O138–H153–Cl178": 163, "Si177–Cl178–H153": 65, "H153–O138–Si177": 9, "Cl178–Si177–O138": 90}, "imaginary_wavenumber_per_cm": 90, "stiff_vibrations_per_cm": [3127], "bonded_neighbours_Å": {"O138": "H153 1.00, Zn149 2.01, Zn125 2.03, Zn133 2.04", "H153": "O138 1.00", "Si177": "Cl178 2.03, Cl179 2.04, Cl180 2.05, Cl181 2.05", "Cl178": "Si177 2.03"}, "bader_charges_e": {"O138": -1.29, "H153": 0.63, "Si177": 3.01, "Cl178": -0.75}, "gap_eV": {"r²SCAN+rVV10": 1.81, "HSE06-D3(BJ)": 3.15}, "dipole_e_Å": -0.36}, {"state": "intermediate 1", "is": "a minimum", "energy_eV": -0.76, "lengths_Å": {"H153–Cl178": 4.66, "Si177–O138": 4.25, "O138–H153": 0.98, "Si177–Cl178": 2.07}, "stiff_vibrations_per_cm": [3463], "bonded_neighbours_Å": {"O138": "H153 0.98, Zn133 2.02, Zn149 2.03, Zn125 2.03", "H153": "O138 0.98", "Si177": "O165 1.76, Cl178 2.07, Cl181 2.15, Cl180 2.15, Cl179 2.15", "Cl178": "Si177 2.07"}, "bader_charges_e": {"O138": -1.27, "H153": 0.6, "Si177": 3.05, "Cl178": -0.76}, "gap_eV": {"r²SCAN+rVV10": 1.81, "HSE06-D3(BJ)": 3.15}, "dipole_e_Å": -0.78, "other_bonds_since_the_reactants": "O165–Si177 formed"}, {"state": "intermediate 2", "is": "a minimum", "energy_eV": -0.46, "lengths_Å": {"H153–Cl178": 2.12, "Si177–O138": 4.65, "O138–H153": 0.98, "Si177–Cl178": 2.14}, "other_bonds_since_the_reactants": "O165–Si177 formed"}, {"state": "saddle 2", "is": "a saddle", "energy_eV": -0.4, "lengths_Å": {"H153–Cl178": 2.13, "Si177–O138": 4.85, "O138–H153": 0.98, "Si177–Cl178": 2.22}, "angles_deg": {"O138–H153–Cl178": 165, "Si177–Cl178–H153": 132, "H153–O138–Si177": 23, "Cl178–Si177–O138": 28}, "imaginary_wavenumber_per_cm": 41, "stiff_vibrations_per_cm": [3475], "bonded_neighbours_Å": {"O138": "H153 0.98, Zn149 2.02, Zn125 2.03, Zn133 2.04", "H153": "O138 0.98", "Si177": "O165 1.77, Cl180 2.07, Cl181 2.09, Cl179 2.15, Cl178 2.22", "Cl178": "Si177 2.22"}, "bader_charges_e": {"O138": -1.27, "H153": 0.6, "Si177": 3.04, "Cl178": -0.75}, "gap_eV": {"r²SCAN+rVV10": 1.81, "HSE06-D3(BJ)": 3.15}, "dipole_e_Å": -0.84, "other_bonds_since_the_reactants": "O165–Si177 formed"}, {"state": "intermediate 3", "is": "a minimum", "energy_eV": -1.58, "lengths_Å": {"H153–Cl178": 2.08, "Si177–O138": 6.42, "O138–H153": 0.99, "Si177–Cl178": 3.62}, "stiff_vibrations_per_cm": [3347], "bonded_neighbours_Å": {"O138": "H153 0.99, Zn149 2.00, Zn125 2.03, Zn133 2.03", "H153": "O138 0.99", "Si177": "O165 1.60, Cl181 2.03, Cl179 2.03, Cl180 2.04", "Cl178": "Zn150 2.24"}, "bader_charges_e": {"O138": -1.27, "H153": 0.6, "Si177": 3.13, "Cl178": -0.66}, "gap_eV": {"r²SCAN+rVV10": 1.81, "HSE06-D3(BJ)": 3.15}, "dipole_e_Å": -0.53, "other_bonds_since_the_reactants": "Zn150–Cl178 and O165–Si177 formed, and Zn150–O165 parted"}, {"state": "intermediate 4", "is": "a minimum", "energy_eV": 0.28, "lengths_Å": {"H153–Cl178": 1.29, "Si177–O138": 2.84, "O138–H153": 5.47, "Si177–Cl178": 4.12}, "other_bonds_since_the_reactants": "Zn150–Cl180 and O165–Si177 formed, and Zn150–O165 parted"}, {"state": "saddle 3", "is": "a saddle", "energy_eV": 0.29, "lengths_Å": {"H153–Cl178": 1.29, "Si177–O138": 2.73, "O138–H153": 5.39, "Si177–Cl178": 4.12}, "angles_deg": {"O138–H153–Cl178": 107, "Si177–Cl178–H153": 37, "H153–O138–Si177": 26, "Cl178–Si177–O138": 117}, "imaginary_wavenumber_per_cm": 31, "stiff_vibrations_per_cm": [2758], "bonded_neighbours_Å": {"O138": "Zn133 1.93, Zn125 1.93, Zn149 1.94", "H153": "Cl178 1.29", "Si177": "O165 1.58, Cl179 2.03, Cl181 2.07, Cl180 2.11", "Cl178": "H153 1.29"}, "bader_charges_e": {"O138": -1.27, "H153": 0.33, "Si177": 3.1, "Cl178": -0.34}, "gap_eV": {"r²SCAN+rVV10": 1.79, "HSE06-D3(BJ)": 3.12}, "dipole_e_Å": -0.23, "other_bonds_since_the_reactants": "Zn150–Cl180 and O165–Si177 formed, and Zn150–O165 parted"}, {"state": "the path's end", "is": "a minimum", "energy_eV": -0.19, "lengths_Å": {"H153–Cl178": 1.34, "Si177–O138": 1.78, "O138–H153": 4.67, "Si177–Cl178": 4.18}, "stiff_vibrations_per_cm": [2175], "bonded_neighbours_Å": {"O138": "Si177 1.78, Zn125 2.07, Zn133 2.07, Zn149 2.10", "H153": "Cl178 1.34", "Si177": "O165 1.63, O138 1.78, Cl179 2.09, Cl180 2.19, Cl181 2.26", "Cl178": "H153 1.34"}, "bader_charges_e": {"O138": -1.45, "H153": 0.38, "Si177": 3.12, "Cl178": -0.44}, "gap_eV": {"r²SCAN+rVV10": 1.81, "HSE06-D3(BJ)": 3.15}, "dipole_e_Å": -0.88, "other_bonds_since_the_reactants": "Zn150–Cl180 and O165–Si177 formed, and Zn150–O165 parted"}, {"state": "the surface after the step", "is": "a minimum", "lengths_Å": {"Si177–O138": 1.81}, "bonded_neighbours_Å": {"O138": "Si177 1.81, Zn125 2.06, Zn133 2.07, Zn149 2.10", "Si177": "O165 1.63, O138 1.81, Cl179 2.10, Cl181 2.16, Cl180 2.24"}, "bader_charges_e": {"O138": -1.44, "Si177": 3.11}, "gap_eV": {"r²SCAN+rVV10": 1.81, "HSE06-D3(BJ)": 3.08}, "band_edges_from_the_vacuum_eV": {"r²SCAN+rVV10": {"highest_filled": -6.87, "lowest_empty": -5.05}, "HSE06-D3(BJ)": {"highest_filled": -7.75, "lowest_empty": -4.68}}, "dipole_e_Å": -0.78, "other_bonds_since_the_reactants": "Zn150–Cl180 and O165–Si177 formed, and Zn150–O165 parted"}, {"state": "the leaving gas", "is": "a molecule of HCl", "lengths_Å": {"H153–Cl178": 1.28}, "stiff_vibrations_per_cm": [2969], "bonded_neighbours_Å": {"H153": "Cl178 1.28", "Cl178": "H153 1.28"}, "bader_charges_e": {"H153": 0.29, "Cl178": -0.29}, "homo_lumo_gap_eV": {"r²SCAN+rVV10": 7.77, "HSE06-D3(BJ)": 8.29}}]}, "structures": {"about": "Positions in Å of the reacting groups and the atoms that hold them, with the vacuum along +z. The slab is periodic in its plane, so two bonded atoms may be printed a cell apart. The minima and saddles are r²SCAN+rVV10's.", "the path's start": "Zn125 3.29 10.39 16.74; Zn133 -0.07 10.39 16.78; O138 1.62 9.70 17.66; Zn149 1.62 7.71 17.75; Zn150 1.62 12.89 17.78; H153 1.67 10.27 18.49; O165 1.89 11.74 19.31; Si177 1.64 14.31 21.93; Cl178 0.08 14.40 20.65; Cl179 1.54 12.57 22.95; Cl180 3.40 14.41 20.93; Cl181 1.52 15.87 23.21", "saddle 1": "Zn125 3.28 10.39 16.79; Zn133 -0.06 10.39 16.76; O138 1.61 9.72 17.71; Zn149 1.61 7.71 17.77; Zn150 1.59 12.90 17.82; H153 1.57 10.28 18.54; O165 1.36 11.82 19.39; Si177 2.15 12.54 21.80; Cl178 0.13 12.69 21.95; Cl179 2.92 10.66 21.59; Cl180 3.06 13.95 20.62; Cl181 2.80 13.07 23.67", "saddle 2": "Zn125 3.30 10.38 16.76; Zn133 -0.08 10.39 16.81; O138 1.63 9.67 17.66; Zn149 1.61 7.65 17.72; Zn150 1.64 13.02 17.73; H153 1.61 10.04 18.57; O165 2.46 13.17 19.59; Si177 1.53 13.09 21.10; Cl178 1.09 11.04 20.37; Cl179 3.03 14.40 21.91; Cl180 -0.06 14.27 20.50; Cl181 0.94 12.48 23.01", "saddle 3": "Zn125 3.20 10.31 16.88; Zn133 0.03 10.33 16.80; O138 1.59 9.74 17.77; Zn149 1.61 7.81 17.77; Zn150 1.59 12.96 17.49; H153 2.94 11.75 22.58; O165 -0.13 9.44 19.98; Si177 1.17 10.24 20.43; Cl178 4.04 12.42 22.42; Cl179 2.99 9.33 20.43; Cl180 1.38 12.25 19.84; Cl181 0.87 10.56 22.45", "the path's end": "Zn125 3.24 10.34 16.90; Zn133 -0.01 10.35 16.83; O138 1.59 9.79 18.03; Zn149 1.60 7.70 17.82; Zn150 1.60 12.99 17.53; H153 2.91 11.40 22.21; O165 -0.02 9.21 19.86; Si177 1.40 10.00 19.79; Cl178 4.03 12.13 22.24; Cl179 3.26 9.12 20.18; Cl180 1.46 12.19 19.69; Cl181 1.22 10.36 22.01"}, "notes_on_the_results": {"doubts": ["O138–H153 parted between intermediate 3 and intermediate 4, where no saddle was located, so the saddles given are those of other parts of the step.", "Intermediate 4 lies 1.87 eV above intermediate 3. No path up to it was converged, so a higher saddle may lie there.", "In the surface after the step the gas's fragment has pulled O165 away from the atoms that held it. The equation doesn't show that, and the energies include it.", "Another proposed path, which might be lower, came to nothing in DFT. The path has a hump, at which no saddle was found.", "One of the potential's lowest adsorbed complexes reacted as DFT relaxed it, by this step or another, so there may be a way with no barrier, or a deeper well before the saddle.", "This path's product lies 1.1 eV above the lowest that was found in r²SCAN+rVV10, so the rise to it is this path's alone, and the step's may be far lower.", "The barrier counts from a well 0.83 eV below the whole adsorbed gas, in which a ligand has passed to the surface (Zn150–Cl178 formed). It isn't that of a direct exchange."]}, "run_times": ["search for the step's paths with the learned potential PET-MAD and D3(BJ) (181 atoms): 12,636 s on 16 vCPUs (AMD EPYC).", "first guesses at the step's saddles with the learned potential PET-MAD and D3(BJ) (181 atoms): 645 s on 16 vCPUs (AMD EPYC).", "searches for saddles and their ends with a learned potential, and not DFT, 3 runs (181 atoms): 39 to 696 s each on one shared H100.", "turning groups about their bonds, with no energies: 4 s on 4 vCPUs (AMD EPYC).", "relaxations with a learned potential, and not DFT, 2 runs (179 to 181 atoms): 31 to 34 s each on one shared H100.", "checks of the proposed structures with the learned potential PET-MAD and D3(BJ), 2 runs (181 atoms): 39 to 496 s each on 8 vCPUs (AMD EPYC).", "r²SCAN+rVV10 relaxation in our DFT code, with the learned potential PET-MAD choosing the steps, 10 runs (176 to 181 atoms): 45 to 251 s each on 16 vCPUs (AMD EPYC, Intel Xeon).", "r²SCAN+rVV10 single point in our DFT code, with a search for lower electronic states, 19 runs (176 to 181 atoms): 72 to 278 s each on 16 vCPUs (AMD EPYC, Intel Xeon, Intel Xeon 6975P-C).", "r²SCAN+rVV10 relaxation of a molecule in our DFT code, with the learned potential PET-MAD choosing the steps, 2 runs (2 to 5 atoms): 17 to 29 s each on 8 vCPUs (AMD EPYC, Intel Xeon).", "r²SCAN+rVV10 single point of a molecule in our DFT code, with a search for lower electronic states, 2 runs (2 to 5 atoms): 19 to 28 s each on 8 vCPUs (AMD EPYC, AMD EPYC 9755).", "r²SCAN+rVV10 search for saddles and their ends in our DFT code, with the learned potential PET-MAD choosing the steps (181 atoms): 15,464 s on 16 vCPUs (Intel Xeon).", "search for the lowest product with the learned potential PET-MAD and D3(BJ) (181 atoms): 772 s on 16 vCPUs (AMD EPYC).", "rev-vdW-DF2 single point in our DFT code, with a search for lower electronic states, 2 runs (176 to 179 atoms): 78 to 90 s each on 16 vCPUs (AMD EPYC, Intel Xeon).", "RPBE single point in our DFT code, with a search for lower electronic states, 2 runs (176 to 179 atoms): 50 to 72 s each on 16 vCPUs (Intel Xeon, Intel Xeon 6975P-C).", "HSE06-D3(BJ) single point in our DFT code, with a search for lower electronic states, 2 runs (176 to 179 atoms): 17 to 21 s each on one H100.", "ωB97M-V single point in our DFT code, with a search for lower electronic states, 2 runs (176 to 179 atoms): 41 to 55 s each on one H100.", "rev-vdW-DF2 single point of a molecule in our DFT code, with a search for lower electronic states, 2 runs (2 to 5 atoms): 16 to 21 s each on 8 vCPUs (AMD EPYC, AMD EPYC 9755).", "RPBE single point of a molecule in our DFT code, with a search for lower electronic states, 2 runs (2 to 5 atoms): 7 to 9 s each on 8 vCPUs (AMD EPYC).", "HSE06-D3(BJ) single point of a molecule in our DFT code, with a search for lower electronic states, 2 runs (2 to 5 atoms): 17 to 19 s each on 8 vCPUs (AMD EPYC, AMD EPYC 9755).", "ωB97M-V single point of a molecule in our DFT code, with a search for lower electronic states, 2 runs (2 to 5 atoms): 38 to 65 s each on 8 vCPUs (AMD EPYC, AMD EPYC 9755).", "rev-vdW-DF2 single points on 8 structures in our DFT code, with a search for lower electronic states (181 atoms): 1,278 s on 16 vCPUs (Intel Xeon).", "RPBE single points on 8 structures in our DFT code, with a search for lower electronic states (181 atoms): 474 s on 16 vCPUs (Intel Xeon).", "HSE06-D3(BJ) single points on 8 structures in our DFT code, with a search for lower electronic states (181 atoms): 135 s on one H100.", "ωB97M-V single points on 8 structures in our DFT code, with a search for lower electronic states (181 atoms): 274 s on one H100.", "r²SCAN+rVV10 force constants by finite differences in our DFT code, 9 runs (176 to 181 atoms): 308 to 2,897 s each on 16 vCPUs (AMD EPYC, Intel Xeon).", "r²SCAN+rVV10 force constants by finite differences in our DFT code, 2 runs (2 to 5 atoms): 27 to 69 s each on 8 vCPUs (AMD EPYC)."]}